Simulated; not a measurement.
{"formula": "V5NiRh4", "space_group": "Pmmm", "property": "magnetocrystalline anisotropy and orbital moments", "method": {"name": "r²SCAN with spin–orbit coupling, in the projected form, by second variation, summed by tetrahedra", "program": "dft", "known_error": "On 20 ferromagnetic metals in our tests, given their measured structures and orders, it had the measured easy direction for 16 and the anisotropy constant within a factor of two for 10, but another order can reverse its sign. r²SCAN has no unique form for spins that can tilt. On 60 random magnets with small cells, in the DFT code but with smearing, older PAW data and coarser k-meshes, the spin–orbit part in its multicollinear form, which we trust less, differed from the projected form's by a median of 21%, and had the other sign for 6. In the projected form, second variation came within 10% of self-consistent runs for 56 of the 58 of those that had both."}, "notes": ["In the calculated order, spins are opposed in all of the V3–V3 pairs at 2.52 Å and in none of the V1–V1 pairs at 2.72 Å. An element's sites are numbered as they come in the structure. The real crystal's pattern can be another.", "The anisotropy is for 0 K, and includes the dipolar energy. We haven't tested the orbital moments against measurements.", "The remaining notes are on the crystal's structure and ground state.", "r²SCAN can give a metal moments that are too large, or that the real one lacks, and can choose the wrong order."], "structure": {"cell": {"a": 2.722, "b": 3.613, "c": 13.402}, "sites": [["V", "1a", 0, 0, 0], ["V", "2q", 0, 0, 0.204], ["V", "2q", 0, 0, 0.4059], ["Ni", "1h", 0.5, 0.5, 0.5], ["Rh", "2t", 0.5, 0.5, 0.1022], ["Rh", "2t", 0.5, 0.5, 0.3068]], "relaxed_in": "r²SCAN", "starting_structure": "a calculated one from the Alexandria database"}, "values": {"anisotropy_constant_MJ_per_m3": 0.034, "anisotropy_energy_meV_per_magnetic_atom": 0.0093, "easy_axis": "b", "hard_axis": "c", "direction_is_clear_of_the_k_point_error": true, "orbital_moments_μB": {"spins along b": {"V1": -0.003, "V3": -0.007}, "spins along a": {"V1": -0.001, "V3": -0.003}}}, "ground_state": {"method": "r²SCAN", "program": "dft", "energy_above_hull_meV_per_atom": 48, "magnetic_order": "antiferromagnetic"}, "notes_on_the_results": {"notes": ["Spin–orbit coupling is added to the collinear state by second variation. In r²SCAN the spin moments within atomic spheres are V1 ±1.10, V2 ±0.06, V3 ±0.92 μB.", "The easiest direction is b. Spins along a cost 0.0093 meV per magnetic atom more, and along c, the hardest, 0.0128. The barrier between the first two is K = 0.0338 MJ/m³, to within about 0.0095 from the k-points and how they are summed.", "In meV per magnetic atom, the energy along a less that along b is made of +0.0172 from spin–orbit coupling in second variation with smearing, +0.0052 from removing the smearing and −0.0131 from the dipolar fields between the atoms (without a sample's shape). Half the change in each element's spin–orbit energy is V +0.0147, Ni +0.0004, Rh +0.0010. That splits what two elements cause together equally between them, and would add up to the first part if second order were exact.", "Orbital moments are means over a site's atoms, projected on orthogonalised (Löwdin) atomic orbitals, in second variation, and positive where parallel to the atom's spin.", "The dipolar part is summed over the spin density of the run without spin–orbit coupling. It leaves out each atom's field on itself, taking an atom to be all the points that lie nearest to it. With touching spheres as the atoms, it would be −0.0138 meV per magnetic atom, in place of −0.0131.", "In its projected form, r²SCAN sees the spin density only along the direction that is being tested, so a tilt of the spins away from that direction has no exchange field.", "The finest k-mesh has 1,440 points. The directions' energies are summed on it by tetrahedra, which have no smearing but converge more slowly with the k-mesh. The density, the spin and orbital moments and the elements' shares have a Gaussian smearing of 0.1 eV. The PAW data and the cutoff, of 528 eV, are the defaults of the DFT code."]}, "run_times": {"this_property": ["r²SCAN single point (20 atoms, 180 k-points, spin-polarised): 1.9 min on 8 vCPUs (Intel Xeon).", "NumPy and SciPy, dipolar sum over the spin density: 14 s on 8 vCPUs (Intel Xeon).", "r²SCAN single point with force-theorem magnetic anisotropy, continued from the converged state, 2 runs (20 atoms, 180 k-points, spin-polarised): 5.1 min and 17 min (1,440-point k-mesh for the non-self-consistent bands) on 8 vCPUs (Intel Xeon).", "Together these used 3.3 vCPU-hours."]}}